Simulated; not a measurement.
{"formula": "MgFeSi2O6", "space_group": "C2/c", "property": "surface energy and band edges", "of": {"face": "(1 1 0)", "termination": "O, with Fe at 0.46 Å beneath it as cut"}, "method": {"name": "r²SCAN+U (U = 2.5 eV on Fe) on a slab, with HSE06 for the band edges that are marked so", "program": "dft", "known_error": "Magnets with a gap are untested, and on ten faces of other crystals ionisation energies were on average 0.8 eV too low in r²SCAN and 0.4 eV off in HSE06, and up to 1.7 and 1.1 too low. No slab in those tests had a U."}, "notes": ["The slab was started in the crystal's magnetic order, and no other was tried at the face.", "The moments are sizes, for each element's outermost atoms, however deep those lie. Each is within a sphere whose radius is about 0.4 of its atom's shortest bond, so a change in that bond at the face changes the value by that alone.", "The cut breaks 11.6 Fe–O (2.15 to 2.22 Å) and 5.8 Mg–O (2.04 Å) bonds per nm², for the two new faces together.", "The slab is bare and stoichiometric. A learned potential (PET-OMat) chose its cut and starting positions, from which r²SCAN+U relaxed it, with its middle held. A reconstruction may have been missed.", "The remaining notes are on the crystal's structure and ground state.", "In our tests on oxides, the gap in r²SCAN with a U missed measured ones by 0.5 eV on average, and was about as often too wide as too narrow.", "r²SCAN+U can choose the wrong magnetic order, or give one to a crystal that really has none."], "caution": "Some of these results are doubtful; see the notes after them.", "structure": {"cell": {"a": 10.073, "b": 8.881, "c": 5.358, "beta": 112.02}, "sites": [["Mg", "4e", 0, 0.2385, 0.25], ["Fe", "4e", 0, 0.5969, 0.25], ["Si", "8f", 0.2063, 0.0883, 0.6959], ["O", "8f", 0.1184, 0.2418, 0.6494], ["O", "8f", 0.121, 0.404, 0.1765], ["O", "8f", 0.1523, 0.0288, 0.3779]], "relaxed_in": "r²SCAN+U (U = 2.5 eV on Fe)", "starting_structure": "a calculated one from the Alexandria database", "slab": {"atoms": 120, "thickness_A": 19.3, "surface_cell": {"a": 5.36, "b": 12.98, "gamma": 97.0}}}, "values": {"surface_energy_J_per_m2": 0.89, "ionisation_energy_eV": 5.83, "electron_affinity_eV": 2.88, "ionisation_energy_hse06_eV": 6.04, "electron_affinity_hse06_eV": 2.57, "gap_at_face_eV": 2.95, "tensile_surface_stress_averaged_over_directions_N_per_m": 1.7, "outer_atoms_move_out_from_slab_middle_A": {"O": 0.0}, "moment_within_spheres_of_topmost_atoms_μB": {"Fe": 3.31}, "their_moment_within_spheres_in_the_crystal_μB": {"Fe": 3.46}}, "ground_state": {"method": "r²SCAN+U", "program": "dft", "energy_above_hull_meV_per_atom": 32, "magnetic_order": "antiferromagnetic"}, "notes_on_the_results": {"notes": ["Those differ slightly, which adds to the error of any difference between the runs, and can by itself fail a check.", "In HSE06 the crystal and the slab may have their open shells in different states, so its band edges are less sure.", "The surface stress isn't converged with thickness: a thinner slab gives 2.0 N/m.", "In the slab's middle, the orbitals that have a U started from the crystal's own filling. Near its faces they went on from a thinner slab's, which had started from that too. The free atoms were slightly shaken. Some or all of the outer Fe ions ended in another filling than the crystal's. The outer ions' other fillings weren't searched, and one may lie lower.", "The remaining notes are on the crystal's structure and ground state.", "The crystal lies 32 meV per atom above another structure of this formula, one from the Materials Project in space group Pbca."]}, "run_times": {"this_property": ["The learned potential PET-OMat, first guess at the structure, which DFT may not use (40 atoms): 11 s on 4 vCPUs (AMD EPYC).", "The learned potential PET-OMat, screening and relaxations of candidate slabs, 5 runs: from 11 s (at most 96 atoms) to 18 min (at most 200 atoms, 9 faces) on 16 vCPUs, summing to 32 min.", "r²SCAN+U relaxation in a fixed cell, 7 runs (spin-polarised): from 73 s (40 atoms, 30 k-points, 5 steps) to 8.7 min (200 atoms, 4 k-points, cell with vacuum, 6 steps) on 16 vCPUs, summing to 26 min.", "r²SCAN+U single point, 10 runs (spin-polarised): from 12 s (40 atoms, 32 k-points) to 4.2 min (200 atoms, 6 k-points, cell with vacuum) on 16 vCPUs (AMD EPYC), summing to 13 min.", "r²SCAN+U single point with band energies, 3 runs (spin-polarised): from 10 s (40 atoms, 16 k-points, bands at 1 k-point) to 15 min (200 atoms, 6 k-points, bands at 17 k-points, cell with vacuum) on 16 vCPUs (AMD EPYC), summing to 21 min.", "HSE06 single point with band energies (40 atoms, 16 k-points, bands at 1 k-point, spin-polarised): 70 s on 16 vCPUs (AMD EPYC).", "HSE06 single point (80 atoms, 3 k-points, spin-polarised, cell with vacuum): 2.4 h on 16 vCPUs (AMD EPYC).", "HSE06 single point (120 atoms, 4 k-points, spin-polarised, cell with vacuum): 5.0 h on 32 vCPUs (Intel Xeon).", "r²SCAN+U relaxation in a fixed cell, with its SCF unconverged (80 atoms, 6 k-points, spin-polarised, cell with vacuum, 2 steps): 22 min on 16 vCPUs (AMD EPYC).", "r²SCAN+U relaxation in a fixed cell (80 atoms, 6 k-points, spin-polarised, cell with vacuum, 26 steps): 1.7 h on 32 vCPUs (AMD EPYC).", "HSE06 single point, with its SCF unconverged (120 atoms, 4 k-points, spin-polarised, cell with vacuum): 28 min on 32 vCPUs (Intel Xeon).", "Together these used 301 vCPU-hours.", "These runs were for 3 cuts of its faces together."]}}